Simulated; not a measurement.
{"formula": "LaSc5Mg4", "space_group": "P4/mmm", "property": "relaxed structure and formation energy", "method": {"name": "r²SCAN", "program": "dft", "known_error": "On alloys and other crystals with few anions or none in our tests, it missed measured formation enthalpies by 0.05 eV per atom and volumes by 1.5% on average. Its competing phases and elements may have used any of our builds. Put on one zero, their energies agreed within 0.13 meV per atom in nine of ten, but about one magnetic run in fifty ended in another state."}, "notes": ["A learned potential took the relaxation's first steps, and DFT finished it. No distortion of lower symmetry was looked for, except any that an order of spins or orbitals brings, so the crystal may be unstable against one.", "The hull is built from a list of measured and predicted phases of these elements, in the same method. Most of those were relaxed by a learned potential and then loosely by DFT, which in a few left the potential's cell as it was.", "In our tests the cohesive energies of 22 transition metals missed by 0.4 eV per atom on average, and a compound carries its elements' errors in proportion.", "The states at the Fermi level are averaged over about 0.1 eV.", "A label such as Sc1 counts that element's sites, in the structure's order.", "The formation energy is relative to double hcp La, hcp Sc (ferromagnetic in r²SCAN, unlike the real metal; the moments lower that metal by about 40 meV per Sc atom) and hcp Mg.", "Our list of phases has no other structure of this formula, so none was compared.", "r²SCAN can give a metal moments that are too large, or that the real one lacks, and can choose the wrong order."], "structure": {"cell": {"a": 3.59, "c": 19.328}, "sites": [["La", "1a", 0, 0, 0], ["Sc", "1d", 0.5, 0.5, 0.5], ["Sc", "2h", 0.5, 0.5, 0.1248], ["Sc", "2h", 0.5, 0.5, 0.3138], ["Mg", "2g", 0, 0, 0.2198], ["Mg", "2g", 0, 0, 0.4067]], "relaxed_in": "r²SCAN", "before_relaxation": {"source": "a calculated one from the Alexandria database", "space_group": "P4/mmm", "cell": {"a": 3.582, "c": 19.238}, "sites": [["La", "1a", 0, 0, 0], ["Sc", "1d", 0.5, 0.5, 0.5], ["Sc", "2h", 0.5, 0.5, 0.1247], ["Sc", "2h", 0.5, 0.5, 0.3122], ["Mg", "2g", 0, 0, 0.2185], ["Mg", "2g", 0, 0, 0.4061]]}}, "values": {"formation_energy_eV_per_atom": -0.015, "energy_above_hull_meV_per_atom": 54, "cohesive_energy_eV_per_atom": 3.11, "band_gap_eV": 0.0, "states_at_fermi_level_per_eV_per_atom": 0.83, "unenhanced_sommerfeld_coefficient_mJ_per_K2_per_mol_of_atoms": 1.95, "density_g_per_cm3": 3.07, "volume_Å3_per_atom": 24.92, "magnetic_order": "antiferromagnetic", "kind_of_order_is_decided_in_this_method": true, "net_moment_μB_per_formula_unit": 0.0, "dimensions_of_bonding": 3, "is_polar": false, "nearest_neighbours_Å": {"Sc–Mg": 3.11, "La–Sc": 3.5}, "neighbours": {"La": "8 Sc at 3.50 Å and 4 La at 3.59 Å [cuboctahedron]", "Sc1": "8 Mg at 3.11 Å and 6 Sc (4 at 3.59 and 2 at 3.60 Å)", "Sc2": "4 Mg at 3.13 Å, 4 La at 3.50 Å and 5 Sc (4 at 3.59 and 1 at 3.65 Å)", "Sc3": "8 Mg (4 at 3.11 and 4 at 3.12 Å) and 6 Sc (4 at 3.59, 1 at 3.60 and 1 at 3.65 Å)", "Mg1": "8 Sc (4 at 3.12 and 4 at 3.13 Å) and 5 Mg (4 at 3.59 and 1 at 3.61 Å)", "Mg2": "8 Sc at 3.11 Å and 6 Mg (4 at 3.59 and 2 at 3.61 Å)"}, "lowest_mixture_of_other_formulas": [{"formula": "LaMg3", "space_group": "Fm-3m", "share_of_atoms": 0.4, "formation_energy_eV_per_atom": -0.152, "structure_is_from": "the Materials Project"}, {"formula": "Sc", "share_of_atoms": 0.367}, {"formula": "Sc4Mg3", "space_group": "I4/mmm", "share_of_atoms": 0.233, "formation_energy_eV_per_atom": -0.036, "structure_is_from": "Alexandria"}], "energy_above_that_mixture_meV_per_atom": 54}, "run_times": {"relaxation_and_ground_state": ["The learned potential PET-MAD, first guess at the structure, which DFT may not use (10 atoms): 17 s on 4 vCPUs (AMD EPYC).", "r²SCAN single point, 6 runs (10 atoms): from 14 s (196 k-points, light settings) to 56 s (196 k-points, spin-polarised, light settings) on 4 vCPUs (AMD EPYC), summing to 3.9 min.", "r²SCAN single point, 12 runs (spin-polarised): from 11 s to 56 s (both of those: 20 atoms, 128 k-points, light settings) on 16 vCPUs (AMD EPYC), summing to 6.2 min.", "r²SCAN relaxation, 2 runs (spin-polarised, 5 steps): 30 s (10 atoms, 144 k-points) and 33 s (20 atoms, 121 k-points) on 16 vCPUs (AMD EPYC).", "r²SCAN single point with band energies (20 atoms, 196 k-points, bands at 86 k-points, spin-polarised): 93 s on 16 vCPUs (AMD EPYC).", "Together these used 2.6 vCPU-hours."]}}